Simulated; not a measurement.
{"material": "amorphous SiO₂/largely crystalline HfO₂ with an oxide layer of 75% Sc and 25% Ga", "family": "dipole layers between amorphous silica and largely crystalline hafnia", "design": {"dopant": "Ga", "codopant": "Sc", "share": 75}, "added_cations_1e14_per_cm2": {"Ga": 1.81, "Sc": 5.44}, "method": "Learned potentials made this structure. NEP89 quenched the two films, and PET-MAD relaxed them, and then, with every mass set to 25 u, melted the middle of the stack at 5000 K, held it at 3200 K for 4.5 ps, cooled it to 1400 K in 9 ps and then to 100 K, and relaxed it. r²SCAN at 500 eV (PAW, Γ point, dipole correction) then relaxed it for up to 12 steps, towards 0.12 eV/Å. Atoms tagged 0 stayed where the potentials put them, and those tagged 2 moved as one body. The undoped stacks' and crystalline oxides' values were calculated beforehand in the DFT code, with the same PAW files. A threshold shift is the vacuum step of a blank, which is the same stack with a layer of HfO₂, less this stack's.", "check_against_measurements": "This method missed its check: for six elements, differences between mean shifts were 0.32 V off, where 0.25 was allowed and predicting no change gives 0.44. That supports a large change's direction, and not its size. The other quantities are unchecked. No measured shift was compared for Ga. Measured with Sc alone, in other stacks: −0.05 V for a whole film of its oxide, with fixed charge taken out (Adachi et al., ECS Transactions 11(4), 157, 2007).", "limits": "There is no silicon channel, gate metal or fixed charge, and the layer was put at the interface by hand. The potentials have no explicit long-range electrostatics. PET-MAD's energies favour large dipoles more than r²SCAN's do, so it probably exaggerates differences between layers. The slab's free faces can set its gap. The melt's height is fixed by an assumed volume for each oxide, which the added thickness mostly repeats.", "note": "This is one small glass. Its step scatters from glass to glass by 0.6 to 1.2 V, depending on the layer, so only the mean of many is a prediction. A state's shares are as the DFT code divides it among the atoms, and another division would give other shares.", "zero_of_the_shifts": "The blank only adds HfO₂ to HfO₂, which should shift nothing, yet its vacuum step lies 0.26 ± 0.05 V from that of the stack with no layer, for an unknown cause. So the zero of these shifts is unsure by about that much, and those from the blank were mostly more negative than the measured ones. This layer's mean shift is negative from the blank and positive from the stack with no layer, so the calculation doesn't show which way it moves a threshold.", "threshold_shift_of_all_cells_V": {"mean": -0.206, "standard_error": 0.065, "cells": 125, "mean_from_the_stack_with_no_layer": 0.062}, "r2SCAN": {"vacuum_step_hafnia_less_silica_eV": -0.503, "slab_gap_eV": 4.037, "highest_filled_state_shares": {"O": 0.96, "Si": 0.0, "Hf": 0.04, "Sc": 0.0, "Ga": 0.0}, "lowest_empty_state_shares": {"O": 0.46, "Si": 0.04, "Hf": 0.06, "Sc": 0.37, "Ga": 0.07}, "threshold_shift_V": -0.787, "largest_force_left_eV_per_angstrom": 0.104, "dopants": {"Ga": {"effective_coordination_number": 3.87, "oxygen_bond_angstrom": 1.869, "share_of_its_oxygens_on_Si": 0.14, "share_of_its_oxygens_on_Hf": 0.43}, "Sc": {"effective_coordination_number": 4.38, "oxygen_bond_angstrom": 2.056, "share_of_its_oxygens_on_Si": 0.36, "share_of_its_oxygens_on_Hf": 0.68}}, "Si_O_Si_bridges": 44, "oxygens_on_one_Si": 9, "O_O_bonds": 0}, "structure_from_the_learned_potentials": {"cell_angstrom": [10.5, 10.5, 29.0], "elements": "O Si O Si O O O Si Si Si Si O O O O O O O Si O O O O O O O O Si Si O O O Si Si Si Si O O O O O Si O Si Si O O Si O O O Si Si Si O O Si O O O O O O O O O O Si Si O O Si O O O Hf Hf O O O O Hf Hf O O Hf O O O Hf Hf O Hf O O O O O O Hf Hf Hf O Hf Hf O O O O O O O O O Hf Hf Hf O O O O Hf Hf O O O Hf O O Hf O Hf Hf O Hf O O O O Hf O O O O Sc O O Ga Sc O Sc Sc O O Ga O O O O O Sc Sc O O", "tags": "00011100100010000111001100100010110000110000111000011111110011111011111012211122112222122111112111222211121111111112222122222211112121212212222211111111111111111111", "positions_angstrom": [[5.39, 8.342, 5.944], [2.246, 3.444, 6.027], [2.34, 6.485, 8.011], [2.362, 8.852, 11.656], [9.078, 5.418, 10.751], [5.898, 6.992, 12.937], [1.194, 2.421, 5.31], [0.856, 8.887, 6.526], [7.708, 4.637, 10.198], [4.861, 2.137, 6.642], [2.404, 6.354, 6.382], [0.125, 1.775, 7.635], [9.566, 9.498, 10.585], [1.341, 10.381, 6.088], [5.27, 7.155, 8.259], [6.27, 3.005, 6.654], [5.158, 4.375, 8.502], [3.258, 3.841, 10.105], [1.676, 1.418, 11.447], [3.919, 5.6, 11.812], [3.773, 2.955, 5.735], [7.704, 4.504, 8.538], [6.609, 1.606, 12.554], [5.572, 4.278, 15.761], [3.962, 6.274, 6.014], [1.108, 8.76, 8.123], [2.476, 8.109, 10.202], [6.443, 4.4, 7.507], [5.823, 9.786, 6.557], [7.312, 9.922, 5.968], [7.399, 0.561, 10.271], [1.628, 7.661, 5.787], [1.884, 3.523, 14.672], [6.84, 1.892, 11.001], [0.986, 2.712, 8.615], [5.941, 8.342, 9.115], [6.418, 5.698, 6.515], [5.719, 9.681, 8.186], [2.217, 4.763, 13.508], [0.318, 10.393, 14.837], [4.353, 1.982, 8.193], [0.433, 1.247, 6.131], [5.031, 0.62, 6.084], [8.786, 10.09, 6.521], [10.395, 1.152, 13.908], [5.261, 7.853, 10.566], [3.427, 8.398, 12.814], [1.553, 7.498, 9.025], [9.752, 8.802, 6.258], [9.444, 0.815, 5.669], [1.853, 4.984, 5.692], [2.752, 4.314, 11.646], [0.113, 5.177, 10.211], [5.345, 6.473, 11.5], [0.35, 1.121, 12.331], [2.467, 2.704, 12.113], [7.141, 1.016, 13.97], [5.428, 2.424, 10.431], [0.121, 3.906, 9.262], [8.699, 10.322, 8.136], [7.512, 8.452, 9.518], [6.454, 5.472, 10.798], [1.419, 4.424, 15.952], [0.266, 6.72, 9.644], [1.414, 1.774, 9.876], [2.088, 3.343, 7.626], [1.298, 5.055, 11.278], [8.343, 9.895, 9.643], [4.489, 3.15, 9.335], [7.86, 3.143, 10.786], [6.374, 10.116, 14.237], [5.295, 6.881, 6.657], [3.541, 5.589, 17.657], [7.793, 0.605, 23.686], [7.465, 9.355, 21.873], [4.703, 6.005, 19.533], [7.457, 0.548, 18.489], [0.593, 7.652, 20.047], [10.234, 0.61, 23.635], [4.937, 9.361, 21.677], [3.571, 0.404, 16.524], [2.212, 6.854, 13.819], [1.103, 4.105, 22.162], [2.542, 4.104, 23.688], [4.984, 7.609, 23.635], [8.939, 5.855, 23.262], [3.536, 4.217, 19.758], [7.793, 4.105, 23.69], [2.216, 2.355, 21.874], [10.035, 2.333, 19.523], [7.486, 7.795, 17.546], [6.201, 9.366, 17.992], [2.072, 4.193, 18.232], [6.157, 0.623, 20.055], [2.543, 0.604, 23.688], [6.071, 4.075, 19.93], [8.229, 5.094, 14.186], [6.099, 6.184, 17.928], [7.465, 2.356, 21.874], [3.688, 5.854, 23.263], [3.689, 9.353, 23.261], [6.353, 4.106, 22.163], [8.894, 4.134, 19.652], [10.019, 5.874, 19.633], [10.268, 9.439, 19.449], [2.215, 9.355, 21.873], [0.925, 0.563, 19.953], [6.081, 7.616, 20.113], [2.436, 10.458, 11.477], [0.899, 4.114, 19.995], [8.597, 2.156, 18.065], [3.668, 0.508, 19.404], [0.97, 9.604, 17.718], [8.925, 7.363, 16.066], [4.708, 2.467, 19.534], [1.102, 0.605, 22.162], [8.939, 2.355, 23.263], [10.234, 4.11, 23.632], [10.188, 2.362, 21.678], [8.903, 0.476, 19.877], [7.794, 7.605, 23.687], [1.103, 7.605, 22.16], [8.938, 9.355, 23.262], [2.543, 7.603, 23.686], [10.187, 9.364, 21.676], [10.187, 5.864, 21.676], [4.863, 9.242, 19.597], [6.721, 2.11, 15.131], [8.627, 7.095, 18.967], [4.888, 5.994, 16.287], [2.215, 5.854, 21.873], [2.287, 0.738, 17.961], [6.353, 7.605, 22.162], [0.957, 2.374, 18.044], [6.352, 0.604, 22.161], [6.032, 2.168, 17.963], [7.466, 5.854, 21.876], [10.234, 7.61, 23.632], [3.667, 7.72, 19.335], [3.688, 2.354, 23.264], [4.938, 2.361, 21.679], [4.983, 4.109, 23.634], [4.984, 0.606, 23.634], [4.937, 5.864, 21.678], [9.631, 7.83, 11.567], [8.766, 1.122, 13.925], [0.492, 5.636, 17.905], [7.854, 6.872, 14.399], [7.441, 3.831, 18.348], [1.072, 8.035, 12.338], [10.133, 5.534, 16.131], [5.221, 8.465, 14.068], [0.855, 7.204, 15.154], [8.402, 4.518, 16.711], [7.345, 3.914, 15.269], [3.784, 7.127, 14.995], [6.385, 7.407, 15.564], [8.646, 7.868, 13.137], [8.814, 9.493, 17.731], [3.245, 2.756, 14.929], [4.601, 2.074, 16.156], [10.451, 8.93, 16.069], [3.453, 2.645, 17.818], [0.56, 2.576, 14.403]]}, "structure_after_r2SCAN": {"cell_angstrom": [10.5, 10.5, 29.0], "elements": "O Si O Si O O O Si Si Si Si O O O O O O O Si O O O O O O O O Si Si O O O Si Si Si Si O O O O O Si O Si Si O O Si O O O Si Si Si O O Si O O O O O O O O O O Si Si O O Si O O O Hf Hf O O O O Hf Hf O O Hf O O O Hf Hf O Hf O O O O O O Hf Hf Hf O Hf Hf O O O O O O O O O Hf Hf Hf O O O O Hf Hf O O O Hf O O Hf O Hf Hf O Hf O O O O Hf O O O O Sc O O Ga Sc O Sc Sc O O Ga O O O O O Sc Sc O O", "tags": "00011100100010000111001100100010110000110000111000011111110011111011111012211122112222122111112111222211121111111112222122222211112121212212222211111111111111111111", "positions_angstrom": [[5.39, 8.342, 5.944], [2.246, 3.444, 6.027], [2.34, 6.485, 8.011], [2.479, 8.845, 11.604], [9.078, 5.409, 10.74], [5.979, 6.983, 12.883], [1.194, 2.421, 5.31], [0.856, 8.887, 6.526], [7.709, 4.634, 10.196], [4.861, 2.137, 6.642], [2.404, 6.354, 6.382], [0.125, 1.775, 7.635], [9.585, 9.498, 10.546], [1.341, 10.381, 6.088], [5.27, 7.155, 8.259], [6.27, 3.005, 6.654], [5.158, 4.375, 8.502], [3.28, 3.877, 10.1], [1.77, 1.357, 11.356], [3.913, 5.669, 11.791], [3.773, 2.955, 5.735], [7.704, 4.504, 8.538], [6.638, 1.552, 12.502], [5.661, 4.155, 15.462], [3.962, 6.274, 6.014], [1.108, 8.76, 8.123], [2.536, 8.088, 10.153], [6.443, 4.4, 7.507], [5.823, 9.786, 6.557], [7.312, 9.922, 5.968], [7.387, 0.546, 10.228], [1.628, 7.661, 5.787], [2.049, 3.328, 14.513], [6.847, 1.878, 10.96], [0.986, 2.712, 8.615], [5.941, 8.342, 9.115], [6.418, 5.698, 6.515], [5.719, 9.681, 8.186], [2.392, 4.628, 13.405], [0.435, 10.271, 14.666], [4.353, 1.982, 8.193], [0.433, 1.247, 6.131], [5.031, 0.62, 6.084], [8.786, 10.09, 6.521], [10.502, 1.035, 13.765], [5.27, 7.883, 10.559], [3.553, 8.392, 12.746], [1.553, 7.498, 9.025], [9.752, 8.802, 6.258], [9.444, 0.815, 5.669], [1.853, 4.984, 5.692], [2.769, 4.286, 11.651], [0.113, 5.168, 10.227], [5.365, 6.49, 11.471], [0.44, 0.998, 12.19], [2.515, 2.643, 12.034], [7.268, 0.922, 13.854], [5.428, 2.425, 10.424], [0.121, 3.906, 9.262], [8.699, 10.322, 8.136], [7.518, 8.438, 9.485], [6.438, 5.465, 10.752], [1.634, 4.233, 15.796], [0.281, 6.716, 9.662], [1.485, 1.745, 9.806], [2.088, 3.343, 7.626], [1.295, 5.04, 11.298], [8.342, 9.877, 9.631], [4.492, 3.152, 9.331], [7.864, 3.133, 10.764], [6.51, 10.032, 14.146], [5.295, 6.881, 6.657], [3.75, 5.43, 17.457], [8.054, 0.454, 23.422], [7.726, 9.204, 21.609], [4.94, 5.826, 19.296], [7.682, 0.408, 18.226], [0.85, 7.507, 19.786], [10.495, 0.459, 23.371], [5.198, 9.21, 21.413], [3.801, 0.193, 16.297], [2.378, 6.764, 13.65], [1.364, 3.954, 21.898], [2.803, 3.952, 23.424], [5.244, 7.458, 23.371], [9.2, 5.704, 22.998], [3.775, 4.038, 19.525], [8.054, 3.954, 23.426], [2.477, 2.204, 21.61], [10.254, 2.186, 19.263], [7.648, 7.628, 17.387], [6.404, 9.239, 17.74], [2.29, 4.024, 17.994], [6.406, 0.476, 19.794], [2.804, 0.453, 23.424], [6.316, 3.915, 19.679], [8.149, 5.002, 13.825], [6.337, 5.939, 17.687], [7.726, 2.205, 21.61], [3.949, 5.703, 22.999], [3.95, 9.202, 22.998], [6.614, 3.955, 21.899], [9.134, 3.996, 19.364], [10.266, 5.736, 19.392], [10.506, 9.283, 19.199], [2.476, 9.204, 21.609], [1.174, 0.396, 19.69], [6.359, 7.47, 19.812], [2.59, 10.439, 11.373], [1.135, 3.957, 19.738], [8.809, 2.02, 17.815], [3.9, 0.34, 19.153], [1.165, 9.45, 17.459], [9.044, 7.158, 15.877], [4.936, 2.305, 19.292], [1.363, 0.454, 21.898], [9.2, 2.204, 22.999], [10.495, 3.959, 23.368], [10.449, 2.211, 21.414], [9.141, 0.324, 19.602], [8.055, 7.454, 23.423], [1.364, 7.454, 21.896], [9.199, 9.204, 22.998], [2.804, 7.452, 23.422], [10.448, 9.213, 21.412], [10.448, 5.713, 21.412], [5.091, 9.089, 19.348], [6.899, 1.996, 15.027], [8.88, 6.948, 18.74], [5.057, 5.855, 16.079], [2.476, 5.702, 21.609], [2.498, 0.569, 17.725], [6.614, 7.454, 21.898], [1.162, 2.203, 17.791], [6.613, 0.453, 21.897], [6.233, 2.023, 17.714], [7.727, 5.703, 21.612], [10.495, 7.459, 23.368], [3.918, 7.553, 19.105], [3.949, 2.203, 23.0], [5.199, 2.21, 21.415], [5.244, 3.958, 23.37], [5.245, 0.455, 23.37], [5.198, 5.712, 21.414], [9.747, 7.861, 11.555], [8.88, 1.016, 13.74], [0.729, 5.503, 17.669], [7.905, 6.761, 14.224], [7.66, 3.7, 18.084], [1.188, 8.054, 12.288], [10.343, 5.402, 15.94], [5.286, 8.448, 14.047], [0.98, 7.029, 14.956], [8.593, 4.361, 16.386], [7.449, 3.814, 15.002], [3.882, 7.028, 14.878], [6.495, 7.329, 15.437], [8.737, 7.876, 13.093], [9.021, 9.326, 17.46], [3.381, 2.507, 14.714], [4.796, 1.887, 15.944], [10.542, 8.782, 15.877], [3.652, 2.46, 17.579], [0.666, 2.463, 14.248]]}, "run_times": ["melt and quench of 2 cells with the learned potential PET-MAD, 64 runs (164 atoms): 4,152 to 5,146 s each on 4 vCPUs (AMD EPYC).", "r²SCAN relaxation, 127 runs (164 atoms): 97 to 1,127 s each on 16 vCPUs (AMD EPYC, Intel Xeon).", "HSE06 single point, 4 runs (164 atoms): 407 to 981 s each on 16 vCPUs (AMD EPYC, Intel Xeon)."]}